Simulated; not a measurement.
{"formula": "SrAg2ZnAl", "space_group": "Imm2", "property": "relaxed structure and formation energy", "method": {"name": "r²SCAN", "program": "dft", "known_error": "On alloys and other crystals with few anions or none in our tests, it missed measured formation enthalpies by 0.05 eV per atom and volumes by 1.5% on average. Its competing phases and elements may have used any of our builds. Put on one zero, their energies agreed within 0.13 meV per atom in nine of ten, but about one magnetic run in fifty ended in another state."}, "notes": ["A learned potential took the relaxation's first steps, and DFT finished it. No distortion of lower symmetry was looked for, except any that an order of spins or orbitals brings, so the crystal may be unstable against one.", "The hull is built from a list of measured and predicted phases of these elements, in the same method. Most of those were relaxed by a learned potential and then loosely by DFT, which in a few left the potential's cell as it was.", "In our tests the cohesive energies of 22 transition metals missed by 0.4 eV per atom on average, and a compound carries its elements' errors in proportion.", "The states at the Fermi level are averaged over about 0.1 eV.", "A label such as Ag1 counts that element's sites, in the structure's order.", "The formation energy is relative to fcc Sr (ferromagnetic in r²SCAN, unlike the real metal; the moments lower that metal by about 8 meV per Sr atom), fcc Ag, hcp Zn and fcc Al.", "Our list of phases has no other structure of this formula, so none was compared."], "values": {"formation_energy_eV_per_atom": -0.214, "energy_above_hull_meV_per_atom": 72, "cohesive_energy_eV_per_atom": 2.73, "band_gap_eV": 0.0, "states_at_fermi_level_per_eV_per_atom": 0.38, "unenhanced_sommerfeld_coefficient_mJ_per_K2_per_mol_of_atoms": 0.89, "density_g_per_cm3": 5.99, "volume_Å3_per_atom": 21.92, "magnetic_order": "none", "dimensions_of_bonding": 3, "is_polar": true, "nearest_neighbours_Å": {"Ag–Zn": 2.58, "Zn–Al": 2.65, "Sr–Ag": 3.37}, "neighbours": {"Sr": "8 Ag (4 at 3.37, 2 at 3.52 and 2 at 3.63 Å), 4 Zn at 3.40 Å and 4 Al (2 at 3.53 and 2 at 3.61 Å)", "Ag1": "1 Zn at 2.62 Å, 2 Al at 2.69 Å, 2 Ag at 2.76 Å and 4 Sr at 3.37 Å", "Ag2": "2 Zn at 2.58 Å, 2 Ag at 2.76 Å, 4 Al at 3.12 Å and 4 Sr (2 at 3.52 and 2 at 3.63 Å) [distorted cuboctahedron]", "Zn": "3 Ag (2 at 2.58 and 1 at 2.62 Å), 2 Al at 2.65 Å and 4 Sr at 3.40 Å", "Al": "2 Zn at 2.65 Å, 6 Ag (2 at 2.69 and 4 at 3.12 Å) and 4 Sr (2 at 3.53 and 2 at 3.61 Å) [distorted cuboctahedron]"}, "lowest_mixture_of_other_formulas": [{"formula": "Sr2Ag6Al3", "space_group": "R-3c", "share_of_atoms": 0.579, "formation_energy_eV_per_atom": -0.286, "structure_is_by_analogy": true}, {"formula": "SrZn5", "space_group": "Pnma", "share_of_atoms": 0.19, "formation_energy_eV_per_atom": -0.26, "structure_is_from": "the Materials Project"}, {"formula": "SrAg2", "space_group": "Imma", "share_of_atoms": 0.126, "formation_energy_eV_per_atom": -0.287, "structure_is_from": "the Materials Project"}, {"formula": "SrZn2Al2", "space_group": "I4/mmm", "share_of_atoms": 0.105, "formation_energy_eV_per_atom": -0.329, "structure_is_by_analogy": true}], "energy_above_that_mixture_meV_per_atom": 72}, "structure": {"cell": {"a": 4.465, "b": 4.372, "c": 11.231}, "sites": [["Sr", "2a", 0, 0, 0], ["Ag", "2a", 0, 0, 0.3864], ["Ag", "2b", 0, 0.5, 0.7424], ["Zn", "2a", 0, 0, 0.62], ["Al", "2b", 0, 0.5, 0.2471]], "relaxed_in": "r²SCAN", "before_relaxation": {"source": "a calculated one from the Alexandria database", "space_group": "Imm2", "cell": {"a": 4.336, "b": 4.367, "c": 11.838}, "sites": [["Sr", "2a", 0, 0, 0], ["Ag", "2a", 0, 0, 0.3887], ["Ag", "2b", 0, 0.5, 0.7378], ["Zn", "2a", 0, 0, 0.6128], ["Al", "2b", 0, 0.5, 0.2491]]}}, "notes_on_the_results": {"notes": ["No lower state came from starting with parallel spins."]}, "run_times": {"relaxation_and_ground_state": ["The learned potential PET-MAD, first guess at the structure, which DFT may not use (5 atoms): 14 s on 4 vCPUs (Intel Xeon).", "r²SCAN single point, 5 runs (5 atoms): from 13 s (288 k-points, light settings) to 29 s (864 k-points) on 4 vCPUs, summing to 91 s.", "r²SCAN relaxation (5 atoms, 432 k-points, 7 steps): 36 s on 4 vCPUs (Intel Xeon).", "r²SCAN single point with band energies (5 atoms, 400 k-points, bands at 327 k-points): 32 s on 4 vCPUs (AMD EPYC).", "Together these used 12 vCPU-minutes."]}}